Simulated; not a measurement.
{"material": "amorphous Zr₈₃Lu₁₇ oxide", "family": "amorphous high-κ oxides", "design": {"base": "Zr", "second": "Lu", "second_percent": 17, "third": null, "third_percent": 0, "fourth": null, "fourth_percent": 0, "nitrogen": 0}, "nominal_atomic_percent": {"Lu": 5.83, "O": 65.69, "Zr": 28.47}, "method": "One cell of this glass, which learned potentials quenched from the melt and DFT then relaxed. One cell's values scatter about the glass's. Springs kept the hot anions from pairing. So fast a quench leaves more disorder than a real glass has, and the composition may really crystallise or unmix. VASP then calculated the cells in r²SCAN+rVV10 at one k-point, without spin. A cell counts as relaxed if no force is over 0.15 eV/Å. A learned potential proposes how the ions follow a strain or a field, and directions in which it slides are pinned. That can leave one cell's modulus a fifth too high. The moduli are Voigt's averages, an upper bound. Neighbours are counted within 1.32 times the cation's usual distance to its three nearest anions, and their means are over the cations. The mean bond length averages each kind of bond's median. The formation energy is from the elements' crystals and molecules, whose runs had their own cutoff and k-meshes, with no correction. The electrons' responses are plain r²SCAN's. The spectrum is of independent electrons on a finer mesh, with the empty bands raised by HSE06's shift. Tauc's line is fitted where α is 30,000 to 200,000 per cm, and no gap is given where it ends well below the cells' lowest transitions. The index is at 633 nm, from ε∞ in a finite field, with that spectrum's dispersion.", "check_against_measurements": {"summary": "Against measurements on dense films and bulk glasses of oxides and oxynitrides, this method's mean error, and its root-mean-square error in a change, were: density 1% low and 5% (45 cases); Young's modulus 18% low and 21% (29 cases); index 1% high and 3% (34 cases); dielectric constant κ 3% low and 37% (76 cases); Tauc gap 13% low and 23% (31 cases, and 1 with no value). Over amorphous materials of all sorts, they were 1% high and 2% for 50 bond lengths, and 1% high and 13% for 53 coordination numbers. No formation energy or thermal conductivity was compared.", "properties": {"density": {"bar": "met", "least_change_taken_as_resolved": "12%"}, "Young's modulus": {"bar": "missed, with an error in a change of 21% (23% among films), against a bar of 11% and 64% for predicting no change", "least_change_taken_as_resolved": "26%"}, "refractive index": {"bar": "missed, with an error in a change of 4.1% among films, against a bar of 3.5% and 19% for predicting no change", "least_change_taken_as_resolved": "7%"}, "dielectric constant κ": {"bar": "missed, with an error in a change of 37% (45% among films), against a bar of 15% and 90% for predicting no change", "least_change_taken_as_resolved": "57%"}, "Tauc gap": {"bar": "missed, with an error in a change of 23%, against a bar of 9% and 39% for predicting no change", "least_change_taken_as_resolved": "26%"}, "mean bond length": {"bar": "missed, with an error in a change of 2.7% among films, against a bar of 2% and 22% for predicting no change", "least_change_taken_as_resolved": "4%"}, "mean coordination number": {"bar": "missed, with an error in a change of 13% (15% among films), against a bar of 10% and 69% for predicting no change", "least_change_taken_as_resolved": "17%"}}}, "known_limit": "In the comparison with measurements, five of nine films with much La or Zr had a calculated κ of 1.6 to 1.8 times the measured one, though two of LaLuO₃ had a third too little. So a rise in κ that comes from adding either may not be real.", "atoms_in_the_cell": {"Lu": 6, "O": 65, "Zr": 28}, "density_g_per_cm3": 6.156, "youngs_modulus_gpa": 112.757, "mean_coordination": 6.412, "mean_bond_length_angstrom": 2.15, "formation_energy_ev_per_atom": -3.676, "static_dielectric_constant": 23.672, "refractive_index": 2.154, "tauc_gap_ev": 5.122, "bulk_modulus_gpa": 89.077, "shear_modulus_gpa": 43.737, "electronic_dielectric_constant": 4.486, "hse06_gap_between_levels_at_gamma_ev": 4.933, "failures": [], "structure_from_the_learned_potential": {"cubic_cell_side_angstrom": 10.805, "positions_angstrom": {"Lu": [[4.425, 7.407, 2.701], [4.504, 7.46, 6.583], [4.395, 1.221, 3.779], [1.77, 9.189, 1.796], [7.462, 7.45, 5.493], [9.33, 6.473, 8.27]], "O": [[1.126, 2.581, 4.86], [1.511, 10.318, 6.646], [8.414, 10.73, 0.045], [6.421, 6.789, 7.539], [2.785, 2.057, 7.508], [1.914, 4.944, 1.372], [3.918, 10.602, 5.627], [8.972, 0.407, 2.914], [2.73, 10.128, 9.414], [8.739, 8.527, 1.564], [3.539, 7.055, 8.67], [5.412, 2.561, 10.711], [2.603, 2.773, 10.412], [8.06, 2.265, 1.191], [7.962, 2.144, 6.867], [0.253, 2.022, 2.498], [2.381, 7.743, 6.139], [4.987, 1.245, 8.492], [5.394, 6.896, 4.656], [2.364, 4.329, 8.239], [6.364, 9.122, 6.281], [0.308, 7.688, 8.064], [10.779, 5.051, 3.57], [3.056, 10.446, 3.1], [6.13, 0.51, 2.354], [6.669, 5.306, 0.468], [5.856, 10.122, 10.538], [10.678, 2.912, 7.808], [7.981, 4.509, 2.511], [8.166, 9.325, 4.531], [3.124, 2.591, 2.386], [3.991, 2.92, 5.153], [2.582, 7.929, 3.64], [0.527, 10.234, 3.91], [9.611, 0.287, 6.131], [4.25, 4.849, 10.238], [3.866, 5.32, 6.272], [10.168, 10.197, 8.626], [9.203, 5.991, 0.596], [8.13, 2.414, 9.454], [10.317, 3.667, 0.404], [1.004, 5.42, 6.251], [0.714, 7.954, 0.008], [5.865, 7.667, 9.928], [8.673, 8.286, 7.103], [8.757, 5.467, 6.325], [4.781, 9.294, 8.052], [3.453, 8.228, 0.975], [0.419, 5.512, 9.456], [5.557, 3.067, 2.91], [6.466, 1.162, 4.758], [8.966, 2.728, 4.334], [6.772, 4.38, 5.169], [0.37, 7.489, 2.542], [7.933, 4.969, 9.003], [6.277, 8.081, 1.989], [4.629, 5.368, 2.497], [5.618, 4.056, 8.069], [2.52, 4.9, 4.157], [10.652, 8.034, 5.098], [10.723, 1.506, 9.945], [7.467, 10.762, 8.144], [0.041, 10.269, 1.128], [8.476, 6.789, 3.683], [8.489, 8.005, 9.608]], "Zr": [[7.33, 2.165, 3.107], [5.854, 5.738, 9.414], [6.529, 1.107, 9.78], [9.729, 8.966, 3.343], [7.044, 9.89, 1.406], [7.382, 3.97, 7.109], [4.844, 4.683, 4.51], [8.315, 4.026, 0.139], [6.882, 8.759, 8.391], [1.489, 3.62, 2.881], [0.402, 6.141, 0.786], [3.364, 0.101, 7.659], [7.466, 10.796, 5.949], [4.006, 8.686, 9.897], [10.591, 9.206, 6.858], [1.238, 6.57, 4.493], [1.822, 6.323, 7.901], [9.489, 1.371, 8.201], [9.918, 1.314, 0.987], [3.995, 3.048, 8.985], [4.3, 3.769, 1.222], [9.937, 9.195, 10.369], [8.93, 4.792, 4.28], [0.847, 3.364, 9.56], [2.365, 3.688, 6.169], [7.7, 6.6, 1.799], [10.448, 1.283, 4.35], [2.366, 9.628, 4.866]]}}, "structure_relaxed_by_dft": {"cubic_cell_side_angstrom": 10.78, "positions_angstrom": {"Lu": [[4.45, 7.455, 2.734], [4.514, 7.516, 6.586], [4.374, 1.225, 3.785], [1.746, 9.163, 1.792], [7.459, 7.416, 5.463], [9.364, 6.4, 8.226]], "O": [[1.086, 2.525, 4.861], [1.492, 10.351, 6.602], [8.408, 10.689, 0.002], [6.409, 6.778, 7.519], [2.754, 2.046, 7.535], [1.914, 4.874, 1.363], [3.929, 10.537, 5.634], [8.88, 0.337, 2.797], [2.726, 10.093, 9.396], [8.773, 8.487, 1.512], [3.615, 7.046, 8.696], [5.404, 2.589, 10.691], [2.617, 2.771, 10.42], [7.967, 2.226, 1.144], [7.94, 2.143, 6.826], [0.215, 1.977, 2.479], [2.361, 7.781, 6.181], [4.988, 1.243, 8.479], [5.392, 6.886, 4.666], [2.375, 4.321, 8.236], [6.355, 9.1, 6.27], [0.352, 7.685, 8.097], [10.743, 5.021, 3.547], [3.062, 10.397, 3.104], [6.056, 0.564, 2.355], [6.639, 5.316, 0.457], [5.85, 10.128, 10.592], [10.675, 2.935, 7.749], [7.936, 4.474, 2.486], [8.137, 9.312, 4.497], [3.086, 2.554, 2.402], [3.963, 2.925, 5.198], [2.579, 7.892, 3.671], [0.505, 10.173, 3.852], [9.582, 0.279, 6.099], [4.224, 4.855, 10.213], [3.787, 5.37, 6.274], [10.132, 10.171, 8.586], [9.203, 5.935, 0.6], [8.139, 2.403, 9.418], [10.266, 3.594, 0.396], [0.977, 5.43, 6.277], [0.749, 7.917, 0.022], [5.918, 7.675, 9.934], [8.682, 8.249, 7.08], [8.728, 5.443, 6.28], [4.813, 9.299, 8.064], [3.459, 8.208, 0.986], [0.438, 5.483, 9.449], [5.482, 3.122, 2.923], [6.441, 1.188, 4.744], [8.93, 2.696, 4.281], [6.735, 4.36, 5.13], [0.386, 7.438, 2.542], [7.899, 4.95, 8.971], [6.317, 8.134, 2.021], [4.561, 5.405, 2.496], [5.574, 4.068, 8.028], [2.482, 4.841, 4.169], [10.618, 7.985, 5.096], [10.732, 1.488, 9.866], [7.459, 10.747, 8.126], [0.063, 10.272, 1.057], [8.478, 6.77, 3.633], [8.513, 7.934, 9.57]], "Zr": [[7.253, 2.223, 3.071], [5.806, 5.762, 9.375], [6.529, 1.112, 9.792], [9.697, 8.88, 3.336], [7.119, 9.947, 1.498], [7.334, 3.963, 7.076], [4.778, 4.7, 4.509], [8.265, 4.009, 0.126], [6.926, 8.737, 8.376], [1.449, 3.561, 2.879], [0.421, 6.108, 0.787], [3.37, 0.104, 7.656], [7.43, 0.01, 5.932], [4.077, 8.73, 9.933], [10.596, 9.167, 6.862], [1.23, 6.529, 4.501], [1.887, 6.324, 7.906], [9.486, 1.379, 8.141], [9.871, 1.312, 0.927], [4.005, 3.043, 8.972], [4.225, 3.787, 1.214], [9.943, 9.145, 10.322], [8.893, 4.762, 4.257], [0.866, 3.337, 9.532], [2.313, 3.667, 6.181], [7.68, 6.602, 1.742], [10.398, 1.245, 4.324], [2.351, 9.607, 4.861]]}}, "run_times": ["melt and quench on the learned potential PET-MAD-S 1.6 (with VASP's single points, to correct its pressure), 6 runs (99 to 102 atoms): 8,993 to 13,528 s each on 4 vCPUs (AMD EPYC).", "r²SCAN+rVV10 relaxation in VASP, 6 runs (99 to 102 atoms): 763 to 3,246 s each on 16 vCPUs (AMD EPYC, Intel Xeon).", "r²SCAN response to a field in VASP, 4 runs (99 to 102 atoms): 1,549 to 2,970 s each on 16 vCPUs (AMD EPYC, Intel Xeon).", "r²SCAN+rVV10 force constants in VASP, 4 runs (99 to 102 atoms): 691 to 1,142 s each on 16 vCPUs (AMD EPYC, Intel Xeon).", "r²SCAN+rVV10 elastic constants in VASP, 5 runs (99 to 102 atoms): 1,041 to 1,649 s each on 16 vCPUs (AMD EPYC, Intel Xeon).", "HSE06 levels in VASP, 4 runs (99 to 102 atoms): 470 to 1,086 s each on 16 vCPUs (AMD EPYC, Intel Xeon).", "r²SCAN optical spectrum in VASP, 4 runs (99 to 102 atoms): 911 to 1,346 s each on 16 vCPUs (AMD EPYC, Intel Xeon).", "r²SCAN+rVV10 elastic constants in VASP, with no result: 1,177 s on 16 vCPUs (Intel Xeon)."]}